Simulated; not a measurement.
{"formula": "TiV5", "space_group": "P-1", "property": "altermagnetism and spin splitting", "method": {"name": "r²SCAN", "program": "dft", "known_error": "Its classing of a given order agreed with a second analysis for all 137 antiferromagnets in our tests, so it is as sure as the calculated order and structure."}, "notes": ["In the calculated order, spins are opposed in all of the V3–V3 pairs at 2.37 Å and in all of the V1–V3 pairs at 2.38 Å. An element's sites are numbered as they come in the structure. The real crystal's pattern can be another."], "caution": "The crystal's structure or ground state is in some doubt; see the notes after the results.", "structure": {"cell": {"a": 4.079, "b": 4.774, "c": 5.087, "alpha": 67.21, "beta": 69.14, "gamma": 72.86}, "sites": [["Ti", "1a", 0, 0, 0], ["V", "1g", 0, 0.5, 0.5], ["V", "2i", 0.3393, 0.3549, 0.9998], ["V", "2i", 0.3391, 0.8348, 0.4917]], "relaxed_in": "r²SCAN", "starting_structure": "a calculated one from the Alexandria database"}, "values": {"is_altermagnet": false, "largest_spin_moment_within_a_sphere_μB": 0.78}, "ground_state": {"method": "r²SCAN", "program": "dft", "energy_above_hull_meV_per_atom": 38, "magnetic_order": "antiferromagnetic"}, "notes_on_the_results": {"notes": ["It isn't an altermagnet, since a translation takes one spin's atoms to the other's, which makes the two spins' bands the same at every k-point. None of the orders that were searched is one.", "The remaining notes are on the crystal's structure and ground state.", "DFT often gives a metal weak moments that the real one lacks, so this one's may not be real."]}}